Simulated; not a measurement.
{"material": "amorphous Ge₂₂Sb₁₈Te₄₅Se₁₅", "family": "selector and phase-change alloys", "design": {"base": "Te", "second": "Sb", "second_percent": 18, "third": "Ge", "third_percent": 22, "fourth": "Se", "fourth_percent": 15}, "nominal_atomic_percent": {"Ge": 22.0, "Sb": 18.0, "Se": 15.0, "Te": 45.0}, "method": "One cell of this glass, which learned potentials quenched from the melt and DFT then relaxed. One cell's values scatter about the glass's. The melts were cooled under a load, which was chosen to bring six trial glasses near their measured densities. So fast a quench leaves more disorder than a real glass has, and the composition may really crystallise or unmix. VASP then calculated the cells in r²SCAN+rVV10 at one k-point, without spin. A cell counts as relaxed if no force is over 0.15 eV/Å. A learned potential proposes how the ions follow a strain or a field, and directions in which it slides are pinned. That can leave one cell's modulus a fifth too high. The moduli are Voigt's averages, an upper bound. Neighbours are counted within 0.4 Å of the sum of their covalent radii but not across four-membered rings, and their means are over the atoms. The mean bond length averages each kind of bond's median. The formation energy is from the elements' crystals and molecules, whose runs had their own cutoff and k-meshes, with no correction. The electrons' responses are plain r²SCAN's. The spectrum is of independent electrons on a finer mesh, with the empty bands raised by HSE06's shift. Tauc's line is fitted where α is 100,000 to 400,000 per cm. The index is at 1550 nm, from that spectrum alone. The index leaves out the defects' absorption, below the Tauc gap or under 0.25 eV in r²SCAN. A nearly gapless cell's index can be a fifth from the others'.", "check_against_measurements": {"summary": "Against measurements on chalcogenide films and glasses, this method's mean error, and its root-mean-square error in a change, were: density 3% low and 4% (32 cases, and 1 with no value); Young's modulus 14% low and 20% (32 cases); index 7% high and 11% (18 cases); dielectric constant κ 4% high and 24% (8 cases, and 2 with no value); Tauc gap 22% low and 29% (27 cases). Over amorphous materials of all sorts, they were 1% high and 2% for 50 bond lengths, and 1% high and 13% for 53 coordination numbers. Between like materials the Tauc gap did no better than predicting no change. There were too few cases to judge dielectric constant κ. No formation energy or thermal conductivity was compared.", "properties": {"density": {"bar": "met", "least_change_taken_as_resolved": "10%"}, "Young's modulus": {"bar": "missed, with an error in a change of 20%, against a bar of 13% and 44% for predicting no change", "least_change_taken_as_resolved": "22%"}, "refractive index": {"bar": "missed, with an error in a change of 11%, against a bar of 3.5% and 22% for predicting no change", "least_change_taken_as_resolved": "13%"}, "mean bond length": {"bar": "missed, with an error in a change of 2.7% among films, against a bar of 2% and 22% for predicting no change", "least_change_taken_as_resolved": "4%"}, "mean coordination number": {"bar": "missed, with an error in a change of 13% (15% among films), against a bar of 10% and 69% for predicting no change", "least_change_taken_as_resolved": "17%"}}, "failed": {"Tauc gap, between like materials": "an error in a change of 29%, against a bar of 9% and 24% for predicting no change"}}, "atoms_in_the_cell": {"Ge": 22, "Sb": 18, "Se": 15, "Te": 45}, "density_g_per_cm3": 5.51, "youngs_modulus_gpa": 21.445, "mean_coordination": 2.68, "mean_bond_length_angstrom": 2.738, "formation_energy_ev_per_atom": -0.027, "static_dielectric_constant": 31.218, "refractive_index": 4.381, "tauc_gap_ev": 0.679, "bulk_modulus_gpa": 16.956, "shear_modulus_gpa": 8.317, "electronic_dielectric_constant": 15.068, "hse06_gap_between_levels_at_gamma_ev": 0.888, "failures": [], "structure_from_the_learned_potential": {"cubic_cell_side_angstrom": 14.661, "positions_angstrom": {"Ge": [[9.309, 12.121, 6.683], [1.054, 9.567, 4.648], [4.978, 6.143, 11.092], [12.335, 4.679, 3.811], [5.223, 2.573, 12.925], [11.084, 7.894, 1.685], [12.073, 9.778, 12.21], [12.077, 0.851, 2.769], [10.856, 3.943, 0.325], [14.06, 10.588, 8.974], [12.245, 8.276, 5.827], [8.92, 6.858, 12.56], [9.019, 6.744, 5.315], [6.137, 6.894, 14.382], [2.023, 3.134, 3.548], [8.775, 2.677, 3.515], [1.711, 5.331, 10.285], [1.418, 13.895, 8.919], [11.346, 7.577, 9.45], [13.642, 5.918, 0.495], [8.957, 13.954, 2.683], [4.733, 2.532, 0.836]], "Sb": [[0.612, 12.764, 12.502], [4.73, 9.735, 2.803], [0.613, 4.234, 12.479], [9.283, 13.811, 9.976], [5.785, 5.145, 8.77], [12.6, 0.893, 10.026], [1.36, 13.019, 5.229], [12.53, 4.743, 11.407], [6.009, 9.077, 6.358], [1.842, 4.418, 6.717], [14.561, 11.045, 1.136], [2.716, 8.782, 8.311], [6.704, 0.848, 7.464], [5.099, 12.932, 0.253], [5.581, 12.838, 7.868], [5.505, 5.336, 4.084], [8.559, 10.669, 13.904], [1.736, 0.082, 1.28]], "Se": [[14.595, 7.828, 5.828], [11.665, 6.115, 13.732], [0.275, 6.103, 8.601], [0.908, 5.069, 4.238], [6.523, 7.721, 11.98], [13.906, 13.456, 0.386], [8.421, 7.908, 0.128], [2.922, 7.41, 10.814], [7.508, 0.536, 4.099], [8.026, 11.788, 8.975], [2.706, 10.644, 6.002], [13.494, 7.471, 2.228], [5.058, 9.765, 8.852], [0.841, 6.44, 13.861], [2.559, 3.54, 1.249]], "Te": [[11.614, 9.801, 7.867], [4.523, 0.438, 2.391], [11.484, 2.186, 12.255], [8.125, 7.833, 7.673], [9.255, 13.42, 13.04], [4.98, 13.547, 10.676], [5.54, 11.038, 12.704], [3.901, 4.939, 13.141], [11.227, 2.375, 4.854], [3.861, 6.783, 6.646], [10.614, 9.231, 4.05], [7.682, 3.938, 13.063], [9.82, 1.232, 1.137], [3.156, 0.09, 7.213], [7.762, 11.629, 1.858], [2.251, 11.812, 10.222], [6.659, 4.045, 1.767], [13.619, 8.05, 10.937], [11.104, 13.139, 3.832], [14.425, 2.235, 6.776], [8.133, 4.225, 10.31], [13.431, 3.403, 1.172], [3.418, 3.482, 9.354], [2.377, 12.167, 2.216], [0.696, 1.035, 10.702], [0.382, 1.058, 3.987], [9.754, 9.175, 11.124], [11.45, 5.858, 6.368], [1.076, 10.148, 13.311], [3.05, 14.378, 13.383], [6.879, 7.935, 3.463], [14.037, 13.113, 7.482], [12.53, 3.298, 8.626], [10.005, 5.366, 2.506], [11.519, 10.475, 0.008], [7.564, 4.298, 5.727], [7.008, 0.129, 13.929], [9.412, 0.194, 7.145], [6.973, 0.871, 10.345], [2.292, 8.289, 2.712], [6.963, 11.804, 5.343], [4.002, 2.835, 5.191], [12.614, 11.994, 10.867], [13.81, 11.314, 4.233], [4.519, 9.143, 0.003]]}}, "structure_relaxed_by_dft": {"cubic_cell_side_angstrom": 14.781, "positions_angstrom": {"Ge": [[9.017, 11.253, 6.895], [1.019, 9.477, 4.679], [4.952, 6.312, 11.397], [12.441, 4.875, 3.942], [5.345, 2.636, 13.032], [11.154, 8.006, 1.781], [12.076, 9.909, 12.213], [12.23, 0.884, 2.698], [10.98, 4.045, 0.441], [14.408, 10.844, 9.043], [12.298, 8.405, 5.952], [8.864, 6.94, 12.617], [9.026, 6.902, 5.335], [6.223, 7.331, 0.018], [2.218, 2.96, 3.807], [8.631, 2.625, 3.52], [1.766, 5.265, 10.478], [1.412, 14.219, 8.822], [11.421, 7.808, 9.499], [13.825, 6.049, 0.591], [9.022, 14.011, 2.648], [4.87, 2.452, 0.881]], "Sb": [[0.615, 13.196, 12.62], [4.631, 9.749, 2.922], [0.727, 4.276, 12.779], [9.49, 13.412, 9.978], [5.79, 5.406, 9.035], [12.531, 0.929, 10.206], [1.405, 13.143, 5.21], [12.722, 4.757, 11.744], [5.858, 9.091, 6.395], [1.819, 4.298, 6.964], [0.137, 11.132, 1.104], [2.491, 8.685, 8.219], [7.285, 0.522, 7.345], [5.206, 13.073, 14.675], [5.634, 12.909, 7.839], [5.526, 5.359, 4.001], [8.731, 10.819, 14.029], [1.876, 0.164, 1.289]], "Se": [[14.616, 7.79, 5.908], [11.817, 6.11, 13.888], [0.207, 5.682, 8.739], [0.888, 4.799, 4.426], [6.478, 7.952, 12.27], [14.137, 13.503, 0.376], [8.649, 8.004, 0.1], [2.831, 7.413, 10.933], [7.558, 0.431, 4.141], [7.76, 11.59, 9.133], [2.697, 10.433, 6.088], [13.582, 7.571, 2.342], [4.839, 9.606, 8.834], [0.915, 6.549, 14.069], [2.745, 3.531, 1.516]], "Te": [[11.914, 10.069, 7.98], [4.626, 0.311, 2.377], [12.039, 2.083, 12.703], [8.219, 8.184, 7.62], [9.45, 13.572, 13.219], [5.022, 13.919, 10.618], [5.688, 11.672, 12.167], [4.015, 4.963, 13.439], [11.308, 2.475, 4.835], [3.562, 6.556, 6.623], [10.759, 9.406, 4.113], [7.849, 4.069, 13.034], [9.837, 1.288, 1.228], [3.281, 0.214, 7.225], [7.661, 11.864, 1.74], [2.321, 12.268, 10.277], [6.861, 3.955, 1.806], [13.622, 8.083, 11.162], [11.304, 13.253, 3.552], [13.454, 2.179, 6.714], [8.14, 4.296, 10.276], [13.587, 3.571, 1.343], [3.651, 3.533, 9.579], [2.503, 12.316, 2.23], [0.567, 1.53, 10.162], [0.418, 0.933, 4.194], [9.763, 9.349, 11.142], [11.392, 6.024, 6.538], [1.331, 10.593, 13.307], [3.034, 0.033, 13.434], [6.887, 7.959, 3.387], [14.171, 13.188, 7.469], [11.639, 3.094, 8.678], [10.113, 5.514, 2.586], [11.579, 10.766, 14.636], [7.536, 4.505, 5.807], [7.187, 0.245, 13.963], [9.819, 14.066, 7.069], [7.527, 0.701, 10.271], [2.187, 8.323, 2.627], [6.766, 11.645, 5.325], [4.294, 2.895, 5.352], [12.812, 12.099, 10.936], [14.016, 11.352, 4.304], [4.843, 9.665, 0.133]]}}, "run_times": ["melt and quench on a learned NEP in LAMMPS, and an anneal on PET-MAD-S 1.6, 6 runs (100 atoms): 1,280 to 2,227 s each on 4 vCPUs (AMD EPYC).", "r²SCAN+rVV10 relaxation in VASP, 6 runs (100 atoms): 557 to 1,733 s each on 16 vCPUs (AMD EPYC, Intel Xeon).", "r²SCAN response to a field in VASP, with no result: 8,924 s on 16 vCPUs (AMD EPYC).", "r²SCAN+rVV10 elastic constants in VASP, 6 runs (100 atoms): 890 to 1,281 s each on 16 vCPUs (AMD EPYC, Intel Xeon).", "HSE06 levels in VASP, 4 runs (100 atoms): 193 to 307 s each on 16 vCPUs (AMD EPYC).", "r²SCAN optical spectrum in VASP, 4 runs (100 atoms): 513 to 798 s each on 16 vCPUs (AMD EPYC, Intel Xeon).", "r²SCAN response to a field in VASP, 3 runs (100 atoms): 2,043 to 5,629 s each on 16 vCPUs (AMD EPYC, Intel Xeon).", "r²SCAN+rVV10 force constants in VASP, 3 runs (100 atoms): 507 to 828 s each on 16 vCPUs (AMD EPYC, Intel Xeon)."]}